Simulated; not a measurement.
{"formula": "BaCoBr4", "space_group": "I4_1/amd", "property": "electric field gradients and quadrupole couplings", "method": {"name": "r²SCAN+U+rVV10 (U = 2.3 eV on Co)", "program": "dft", "known_error": "In our tests on 74 crystals, none a known magnet or with a U, 83 quadrupole couplings lay typically 10% from the measured ones, but small ones can be far off, and in four salts with nearly degenerate d orbitals Fe's Mössbauer splittings were mostly 1.6 to 3 times too large."}, "notes": ["The gradients are for atoms at rest. Vzz is the tensor's principal value of largest size. A coupling is the size of eQVzz/h, for the isotope's tabulated quadrupole moment Q (Stone, IAEA, INDC(NDS)-0833, 2021).", "The gradients are those of the magnetic state, whose order, uneven filling of the orbitals or slight distortion can give a site a gradient or an asymmetry that the structure's symmetry forbids. Where it makes a site's atoms differ, the largest is given. An NQR line leaves out the hyperfine field of that order, which would split it.", "The remaining notes are on the crystal's structure and ground state.", "In our tests on five chlorides and bromides, the gap in r²SCAN with a U was up to 1.5 eV too narrow.", "r²SCAN+U+rVV10 can choose the wrong magnetic order, or give one to a crystal that really has none."], "caution": "The crystal's structure or ground state is in some doubt; see the notes after the results.", "structure": {"origin_choice": 2, "cell": {"a": 10.104, "c": 8.616}, "sites": [["Ba", "4a", 0, 0.75, 0.125], ["Co", "4b", 0, 0.25, 0.375], ["Br", "16h", 0, 0.0662, 0.1973]], "relaxed_in": "r²SCAN+U+rVV10 (U = 2.3 eV on Co)", "starting_structure": "a calculated one from the Alexandria database"}, "values": {"sites": {"Ba": {"Vzz_1e21_V_per_m2": -1.86, "asymmetry": 0.0, "isotope": "137Ba", "quadrupole_coupling_size_MHz": 10.6, "highest_NQR_line_MHz": 5.31}, "Co": {"Vzz_1e21_V_per_m2": -1.7, "asymmetry": 0.0, "isotope": "59Co", "quadrupole_coupling_size_MHz": 17.3, "highest_NQR_line_MHz": 3.7}, "Br": {"Vzz_1e21_V_per_m2": 18.9, "asymmetry": 0.4, "Vzz_axis": "towards a neighbouring Co", "isotope": "79Br", "quadrupole_coupling_size_MHz": 141, "highest_NQR_line_MHz": 72.2}}}, "ground_state": {"method": "r²SCAN+U+rVV10", "program": "dft", "energy_above_hull_meV_per_atom": 72, "magnetic_order": "antiferromagnetic"}, "notes_on_the_results": {"notes": ["By Löwdin's projections, Br's p orbital along the axis of Vzz holds 1.74 electrons, and the two across it 1.89 each on average. These counts move charge from anions to cations, so they compare only between sites with like neighbours, and to about 0.03 electron. In our tests an imbalance of under 0.2 electron followed the gradient poorly.", "The remaining notes are on the crystal's structure and ground state.", "The electrons with a U may settle in several states, and this is the lowest that a search found in this cell."]}, "run_times": {"this_property": ["r²SCAN+U+rVV10 single point with electric field gradients (12 atoms, 5×5×5 k-mesh, spin-polarised): 34 s on 16 vCPUs (Intel Xeon).", "r²SCAN+U+rVV10 single point (12 atoms, 5×5×5 k-mesh, spin-polarised): 45 s on 16 vCPUs (Intel Xeon).", "Together these used 21 vCPU-minutes."]}}